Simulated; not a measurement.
{"formula": "BaPa2F11", "space_group": "Ibam", "property": "orbital make-up of the electronic states", "method": {"name": "r²SCAN, with Löwdin's projections of the states", "program": "our DFT code", "known_error": "In our tests on 61 crystals, our DFT code and VASP agreed within 0.05 eV on a centre and 1 point on a share nine times in ten, but another choice of orbitals often changes a share by 10 to 60% of itself, and typically moves a centre by 0.1 eV, or by 0.3 for an early metal's d and 0.7 for a metal's p."}, "notes": ["Our DFT code projects the states on free atoms' orbitals, made orthogonal by Löwdin's method, and our own script averages over energy, so counts and shares are approximate.", "A shell's centre is the mean energy of the middle 80% of its filled states, over all its element's atoms, and its marks are the means around their 10% and 90% points. Its count includes its share of the bonds, so a formally empty shell has one too.", "What a shell has below the lowest energy that is counted, as in the 2s bands of N, O and F, is left out, so its count can be short.", "Energies are from the Fermi level, and states are counted down to −12 eV, or −17 for Ba 5p. A shell may have gaps between its marks, so its centre is a mean and needn't be a level. Weight in a distant band can pull a mark far out, and the centre too.", "In reality the 5f states of Pa are much changed by spin–orbit coupling and by correlation, which are left out, so their figures are only a rough guide.", "Densities of states are of both spins, and are converged to about 5%, except beside narrow peaks and in dips. Those at the Fermi level are averaged over about 0.1 eV, so beside a steep edge they take in its tail.", "The rest of the states lies in shells that aren't named, such as most elements' outer s, or in no orbital, as between the atoms. Most metals' empty p shells aren't projected on, so their neighbours' counts and shares take in part of that weight.", "The empty d shell of Ba is projected on for the shares, and not for the counts.", "The d shells of Ba and Pa are wide enough to take in part of the neighbours' states, so their weight in the filled states and at the Fermi level can be too high.", "These states are calculated without spin–orbit coupling, which would split Ba 5p.", "The remaining notes are on the crystal's structure and ground state.", "Few compounds of Pa have been made, so a missing competing phase is likelier than usual.", "A partly filled 5f shell has several states in r²SCAN, and a calculation can end in one that is up to 0.1 eV per atom above the lowest, with another gap and another ranking of the magnetic orders.", "r²SCAN can give a metal moments that are too large, or that the real one lacks, and can choose the wrong order."], "caution": "The crystal's structure or ground state is in some doubt; see the notes after the results.", "structure": {"cell": {"a": 8.557, "b": 10.814, "c": 12.221}, "sites": [["Ba", "4a", 0, 0, 0.25], ["Pa", "8j", 0.1422, 0.3194, 0], ["F", "4d", 0.5, 0, 0], ["F", "8j", 0.1331, 0.7159, 0], ["F", "16k", 0.0942, 0.1918, 0.1297], ["F", "16k", 0.2395, 0.0766, 0.3761]], "relaxed_in": "r²SCAN", "starting_structure": "a calculated one from the Alexandria database"}, "values": {"filled_shells": {"Ba 5p": {"electrons_per_atom": 5.9, "centre_eV": -12.8, "lower_mark_eV": -12.9, "upper_mark_eV": -11.6}, "Pa 6d": {"electrons_per_atom": 1.2, "centre_eV": -7.1, "lower_mark_eV": -7.9, "upper_mark_eV": -6.2}, "Pa 5f": {"electrons_per_atom": 1.5, "centre_eV": -4.29, "lower_mark_eV": -6.9, "upper_mark_eV": 0.0}, "F 2p": {"electrons_per_atom": 5.4, "centre_eV": -6.12, "lower_mark_eV": -7.4, "upper_mark_eV": -5.3}}, "states_at_the_fermi_level_per_eV_per_atom": 0.56, "mean_states_per_eV_per_atom_in_ranges_from_the_fermi_level": {"−1.5 to 0 eV": 0.048, "−0.3 to 0 eV": 0.24, "0 to 0.3 eV": 0.24, "0 to 1.5 eV": 0.9}, "shares_at_the_fermi_level_percent": {"Pa 5f": 96, "F 2p": 2, "the rest": 1}, "states_at_the_fermi_level_per_eV_per_atom_of_its_element": {"Ba 5d": 0.002, "Pa 6d": 0.016, "Pa 5f": 3.78, "F 2p": 0.013}}, "ground_state": {"method": "r²SCAN", "program": "our DFT code", "energy_above_hull_meV_per_atom": 24, "magnetic_order": "ferromagnetic", "kind_of_order_is_decided_in_this_method": false}, "notes_on_the_results": {"notes": ["Within 1.5 eV of the Fermi level the density of states, per eV and atom and averaged over about 0.1 eV, is highest (2.59) at +1.25 eV. Unaveraged, it is under 0.002, as in a gap or a very light band, from about −4.97 to −0.12 eV.", "The remaining notes are on the crystal's structure and ground state.", "The ground state's moments on protactinium are the spins alone, without the orbital moments that spin–orbit coupling brings. The real moments on protactinium, and their order, may be quite different, or they may vanish.", "The magnetic order is undecided, since the lowest states are too close to rank with confidence.", "The ground state's Fermi level lies less than 0.1 eV above a gap of about 4.9 eV, with 2 electrons between them for every 28 atoms, and less than 0.1 eV below a gap of about 0.7 eV, with 2 holes between them for every 28 atoms. r²SCAN puts the filled 5f levels of protactinium too high and the empty ones too low, which can close a gap, and then makes its magnetic order unreliable. Such salts are usually insulators, so the real crystal may well have a gap."]}, "run_times": {"this_property": ["Our DFT code, r²SCAN single point with density of states, 2 runs (28 atoms, 5×5×5 k-mesh, 10×10×10 k-mesh for the density of states, spin-polarised): 2.7 to 6.4 min each on 16 vCPUs.", "Of these, the runs added for the analysis of the shells (methods run: r²SCAN) used 43 vCPU-minutes.", "Of these, the runs added for the analysis of the Fermi level (methods run: r²SCAN) used 1.7 vCPU-hours.", "A calculation may also rest on runs that weren't added for it."]}}